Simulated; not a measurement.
{"formula": "WMo3Se8", "space_group": "P-6m2", "property": "infrared spectrum", "method": {"name": "r²SCAN+rVV10, from the harmonic vibrations at Γ and the Born charges, with the response to a field in r²SCAN", "program": "dft", "known_error": "In our tests of r²SCAN on 200 measured infrared and Raman lines of 41 crystals, half of the frequencies were within 1.6% and nine in ten within 7%, soft ones worst, but no intensity was compared with a measurement."}, "notes": ["By symmetry, the optical modes are 5A1′ + 5E″, seen in Raman spectra alone; 6A2″, seen in infrared spectra alone; and 6E′, seen in both Raman and infrared spectra.", "Only a few kinds of bond are examined in naming a mode's motion, so it may also stretch others.", "The lines are at their harmonic, transverse frequencies. Stability away from Γ wasn't calculated. Intensities are areas, averaged over directions and for a mole of the formula as it's written. A relative one has the largest as 100, and is null where symmetry forbids the line. Brackets give the direction of the field that is absorbed. Only the main shares of the kinetic energy are given.", "The values leave out spin–orbit coupling."], "caution": "Some of these results are doubtful; see the notes after them.", "structure": {"cell": {"a": 3.304, "c": 26.212}, "sites": [["W", "1a", 0, 0, 0], ["Mo", "1b", 0, 0, 0.5], ["Mo", "2h", "1/3", "2/3", 0.2502], ["Se", "2g", 0, 0, 0.187], ["Se", "2g", 0, 0, 0.3135], ["Se", "2h", "1/3", "2/3", 0.0635], ["Se", "2h", "1/3", "2/3", 0.4368]], "relaxed_in": "r²SCAN+rVV10", "starting_structure": "a calculated one from the Alexandria database"}, "values": {"infrared_active_lines": 12, "strongest_line_cm-1": 287, "its_intensity_km_per_mol": 256, "total_intensity_km_per_mol": 316, "highest_polar_longitudinal_frequency_cm-1": 355, "lines": [{"frequency_cm-1": 16, "symmetry": "E′ (⊥ c)", "relative_intensity": 0, "raman_active": true, "kinetic_energy": "Se 54%, W 29%, Mo 17%"}, {"frequency_cm-1": 18, "symmetry": "E″", "relative_intensity": null, "raman_active": true, "kinetic_energy": "Se 62%, Mo 38%"}, {"frequency_cm-1": 24, "symmetry": "E′ (⊥ c)", "relative_intensity": 0, "raman_active": true, "kinetic_energy": "Se 60%, Mo 32%"}, {"frequency_cm-1": 28, "symmetry": "A2″ (∥ c)", "relative_intensity": 0, "raman_active": false, "kinetic_energy": "Se 53%, W 29%, Mo 17%"}, {"frequency_cm-1": 31, "symmetry": "A1′", "relative_intensity": null, "raman_active": true, "kinetic_energy": "Se 62%, Mo 38%"}, {"frequency_cm-1": 42, "symmetry": "A2″ (∥ c)", "relative_intensity": 0, "raman_active": false, "kinetic_energy": "Se 59%, Mo 33%"}, {"frequency_cm-1": 168, "symmetry": "E″", "relative_intensity": null, "raman_active": true, "kinetic_energy": "Se 100%"}, {"frequency_cm-1": 169, "symmetry": "E′ (⊥ c)", "relative_intensity": 0, "raman_active": true, "kinetic_energy": "Se 100%"}, {"frequency_cm-1": 170, "symmetry": "E″", "relative_intensity": null, "raman_active": true, "kinetic_energy": "Se 100%"}, {"frequency_cm-1": 175, "symmetry": "E″", "relative_intensity": null, "raman_active": true, "kinetic_energy": "Se 100%", "motion": "stretches W–Se"}, {"frequency_cm-1": 244, "symmetry": "A1′", "relative_intensity": null, "raman_active": true, "kinetic_energy": "Se 100%", "motion": "stretches Mo–Se"}, {"frequency_cm-1": 246, "symmetry": "A2″ (∥ c)", "relative_intensity": 0, "raman_active": false, "kinetic_energy": "Se 100%", "motion": "stretches Mo–Se"}, {"frequency_cm-1": 247, "symmetry": "A1′", "relative_intensity": null, "raman_active": true, "kinetic_energy": "Se 100%", "motion": "stretches Mo–Se"}, {"frequency_cm-1": 247, "symmetry": "E′ (⊥ c)", "relative_intensity": 10, "raman_active": true, "kinetic_energy": "Se 54%, W 46%", "motion": "stretches W–Se"}, {"frequency_cm-1": 253, "symmetry": "A1′", "relative_intensity": null, "raman_active": true, "kinetic_energy": "Se 100%", "motion": "stretches W–Se"}, {"frequency_cm-1": 287, "symmetry": "E′ (⊥ c)", "relative_intensity": 0, "raman_active": true, "kinetic_energy": "Mo 62%, Se 38%", "motion": "stretches Mo–Se"}, {"frequency_cm-1": 287, "symmetry": "E″", "relative_intensity": null, "raman_active": true, "kinetic_energy": "Mo 62%, Se 38%", "motion": "stretches Mo–Se"}, {"frequency_cm-1": 287, "symmetry": "E′ (⊥ c)", "relative_intensity": 100, "raman_active": true, "kinetic_energy": "Mo 62%, Se 38%", "motion": "stretches Mo–Se"}, {"frequency_cm-1": 309, "symmetry": "A2″ (∥ c)", "relative_intensity": 2, "raman_active": false, "kinetic_energy": "Se 54%, W 46%", "motion": "stretches W–Se"}, {"frequency_cm-1": 353, "symmetry": "A2″ (∥ c)", "relative_intensity": 11, "raman_active": false, "kinetic_energy": "Mo 62%, Se 38%", "motion": "stretches Mo–Se"}, {"frequency_cm-1": 355, "symmetry": "A1′", "relative_intensity": null, "raman_active": true, "kinetic_energy": "Mo 62%, Se 38%", "motion": "stretches Mo–Se"}, {"frequency_cm-1": 355, "symmetry": "A2″ (∥ c)", "relative_intensity": 0, "raman_active": false, "kinetic_energy": "Mo 62%, Se 38%", "motion": "stretches Mo–Se"}]}, "ground_state": {"method": "r²SCAN+rVV10", "program": "dft", "energy_above_hull_meV_per_atom": 0, "magnetic_order": "none"}, "notes_on_the_results": {"notes": ["The Born charges, as means over directions and each element's atoms, are −0.93 for W, −1.33 for Mo and 0.61 for Se. A line's dipole needn't follow from the mean Born charges, since their principal values run from −1.62 to −0.75 for Mo and from 0.30 to 0.81 for Se.", "The lowest vibration at Γ, at 16 cm⁻¹, is too near zero to tell whether the crystal would distort.", "The remaining notes are on the crystal's structure and ground state.", "The crystal's relaxation began in space group P3m1 with 12 atoms in the primitive cell, and ended within 0.03 Å of the higher symmetry of space group P-6m2.", "At its size, the gap in r²SCAN+rVV10 is typically 20 to 40% too narrow, by our tests, and can be under half the real one."]}, "run_times": {"this_property": ["r²SCAN+rVV10 finite-difference Γ-point phonons with their ground state (12 atoms, 200 k-points): 2.3 min on 16 vCPUs (AMD EPYC).", "r²SCAN DFPT permittivity and Born charges with their ground state (12 atoms, 200 k-points, further k-points of its own for the field's response): 31 s on 16 vCPUs (AMD EPYC).", "Together these used 45 vCPU-minutes."]}}